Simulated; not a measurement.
{"formula": "C20H16N4O16Pr2", "space_group": "P-1", "property": "orbital make-up of the electronic states", "method": {"name": "r²SCAN+rVV10, with Löwdin's projections of the states", "program": "our DFT code", "known_error": "In our tests on 61 crystals, our DFT code and VASP agreed within 0.05 eV on a centre and 1 point on a share nine times in ten, but another choice of orbitals often changes a share by 10 to 60% of itself, and typically moves a centre by 0.1 eV, or by 0.3 for an early metal's d and 0.7 for a metal's p."}, "notes": ["Our DFT code projects the states on free atoms' orbitals, made orthogonal by Löwdin's method, and our own script averages over energy, so counts and shares are approximate.", "A shell's centre is the mean energy of the middle 80% of its filled states, over all its element's atoms, and its marks are the means around their 10% and 90% points. Its count includes its share of the bonds, so a formally empty shell has one too.", "Energies are from the valence-band top, and states are counted down to −12 eV. A shell may have gaps between its marks, so its centre is a mean and needn't be a level. Weight in a distant band can pull a mark far out, and the centre too.", "The shares of the highest filled and the lowest empty state are means over any states that are degenerate with them. Those within 0.3 eV can differ, since a flatter band nearby can outweigh that state.", "The rest of the states lies in shells that aren't named, such as most elements' outer s, or in no orbital, as between the atoms. Most metals' empty p shells aren't projected on, so their neighbours' counts and shares take in part of that weight.", "The d shell of Pr is wide enough to take in part of the neighbours' states, so its weight in the filled states can be too high.", "The remaining notes are on the crystal's structure and ground state.", "Pr is calculated as trivalent, with its 4f electrons held in the core, so their moment and levels are left out. Its PAW file is pslibrary's, regenerated with an added f projector that was set by agreement with VASP.", "Pr's filled 4f level can really lie above the anions' bands, and narrow the gap greatly.", "The gap in r²SCAN+rVV10 is usually too narrow, unless a real 4f level lies inside it."], "caution": "Some of these results are doubtful; see the notes after them.", "structure": {"cell": {"a": 7.53, "b": 9.056, "c": 9.719, "alpha": 117, "beta": 92.61, "gamma": 99.71}, "sites": [["N", "2i", 0.0842, 0.2254, 0.0045], ["N", "2i", 0.1741, 0.7259, 0.8978], ["H", "2i", 0.0272, 0.2056, 0.2094], ["H", "2i", 0.1601, 0.2706, 0.7372], ["H", "2i", 0.2163, 0.2085, 1.0044], ["H", "2i", 0.2533, 0.2666, 0.4297], ["H", "2i", 0.2611, -0.0553, 0.5617], ["H", "2i", 0.3393, 0.1292, 0.4425], ["H", "2i", 0.4044, 0.1041, 0.6658], ["H", "2i", 0.4246, 0.623, 0.0497], ["Pr", "2i", 0.3803, 0.6592, 0.6779], ["C", "2i", 0.0106, 0.7311, 0.0902], ["C", "2i", 0.0175, 0.7684, 0.8831], ["C", "2i", 0.0328, 0.291, 0.7824], ["C", "2i", 0.0437, 0.6596, 0.4349], ["C", "2i", 0.0948, 0.6612, 0.2882], ["C", "2i", 0.1744, 0.7022, 0.029], ["C", "2i", 0.2628, 0.6333, 0.2292], ["C", "2i", 0.3011, 0.6526, 0.0984], ["C", "2i", 0.3976, 0.5638, 0.287], ["C", "2i", 0.4483, 0.0456, 0.9663], ["O", "2i", 0.1145, 0.4124, 0.5659], ["O", "2i", 0.1573, 0.7468, 0.5582], ["O", "2i", 0.3176, 0.0553, 0.5725], ["O", "2i", 0.3412, 0.1961, 0.3853], ["O", "2i", 0.3582, 0.5069, 0.384], ["O", "2i", 0.3977, 0.9737, 0.8231], ["O", "2i", 0.422, 0.188, 0.0633], ["O", "2i", 0.4538, 0.448, 0.7662]], "relaxed_in": "r²SCAN+rVV10", "starting_structure": "a measured one from the Crystallography Open Database"}, "values": {"filled_shells": {"N 2p": {"electrons_per_atom": 3.7, "centre_eV": -4.86, "lower_mark_eV": -10.1, "upper_mark_eV": -1.1}, "H 1s": {"electrons_per_atom": 0.5, "centre_eV": -6.53, "lower_mark_eV": -9.8, "upper_mark_eV": -3.6}, "Pr 5d": {"electrons_per_atom": 1.2, "centre_eV": -3.88, "lower_mark_eV": -7.5, "upper_mark_eV": -1.3}, "C 2p": {"electrons_per_atom": 2.4, "centre_eV": -5.04, "lower_mark_eV": -9.8, "upper_mark_eV": -0.6}, "O 2p": {"electrons_per_atom": 4.8, "centre_eV": -3.39, "lower_mark_eV": -7.2, "upper_mark_eV": -0.9}}, "shares_within_0.3_eV_of_the_valence_band_top_percent": {"C 2p": 68, "N 2p": 17, "O 2p": 15, "the rest": 1}, "shares_within_0.3_eV_of_the_conduction_band_bottom_percent": {"C 2p": 62, "O 2p": 28, "N 2p": 3, "Pr 5d": 2, "H 1s": 1, "the rest": 4}, "shares_of_the_highest_filled_state_percent": {"C 2p": 64, "O 2p": 24, "N 2p": 11, "the rest": 1}, "shares_of_the_lowest_empty_state_percent": {"C 2p": 59, "O 2p": 31, "Pr 5d": 3, "N 2p": 2, "H 1s": 1, "the rest": 5}}, "ground_state": {"method": "r²SCAN+rVV10", "program": "our DFT code", "energy_above_hull_meV_per_atom": 137, "magnetic_order_without_4f_moments": "none"}, "notes_on_the_results": {"notes": ["What a shell has below the lowest energy that is counted, as in the 2s bands of N, O and F, is left out, so its count can be short. That limit may run through a band here, so the marks and centres of N 2p may depend on it."]}, "run_times": {"this_property": ["Our DFT code, r²SCAN+rVV10 single point with density of states (58 atoms, 48 k-points, 392-point k-mesh for the density of states): 2.8 min on 16 vCPUs (AMD EPYC)."]}}